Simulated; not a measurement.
{"formula": "CuSCN", "space_group": "R3m", "property": "point defect", "of": {"defect": "Tb on Cu's site"}, "method": {"name": "r²SCAN supercell at one k-point, searched from several starting structures in PBEsol, corrected for its size, and set against HSE06's band edges, with the 4f electrons of Tb held in the core, as many as Tb³⁺ has", "program": "VASP 6.6.1, with our DFT code for the band edges and the permittivity, and pydefect 0.10.1 for the correction", "known_error": "This sort of defect wasn't checked systematically, but donors' levels deeper than 0.1 eV were 0.4 eV from measured ones on average, and anion vacancies' 0.6 eV; any level at which the 4f shell of Tb gains or loses an electron is missing, and so is any charge that needs one; formation energies were 0.5 eV off for Schottky and Frenkel pairs, nearly all in halides, and a like calculation of neutral oxygen vacancies was 0.8 eV off."}, "notes": ["Charges from +2 to −4 were calculated, in a supercell of 48 atoms whose images lie 9.6 Å apart. There, at one mean-value k-point, away from Γ, VASP relaxed 24 defect structures with PBEsol, and then, with r²SCAN, the best at each charge that the defect held. A relaxation stops, often at its first step in the second functional, once it is predicted to gain under 4 meV more in the first or 8 meV in the second, and that gain is counted. One that runs out of steps may have up to 50 meV left. The size correction (after Kumagai and Oba) uses a static permittivity of 4.8 to 6.4 by axis.", "Only the nearest neighbours are listed, so longer bonds may be left out.", "The remaining notes are on the crystal's structure and ground state.", "r²SCAN puts Cu's and Ag's filled d levels too high, so such a compound's gap is typically 0.6 to 1.1 eV too narrow, and can close."], "caution": "Some of these results are doubtful; see the notes after them.", "values": {"stable_charges": null, "transition_levels": null, "formation_energy_with_fermi_level_at_valence_band_top_eV": null, "formation_energy_with_fermi_level_in_mid_gap_eV": null}, "structure": {"cell": {"a": 3.788, "c": 16.377}, "sites": [["Cu", "3a", 0, 0, 0], ["C", "3a", 0, 0, 0.1862], ["N", "3a", 0, 0, 0.115], ["S", "3a", 0, 0, 0.2876]], "relaxed_in": "r²SCAN", "starting_structure": "a calculated one from the Materials Project"}, "ground_state": {"method": "r²SCAN", "program": "our DFT code", "energy_above_hull_meV_per_atom": 286, "magnetic_order": "none"}, "notes_on_the_results": {"notes": ["The band edges are HSE06's, by our DFT code, 3.4 eV apart. Aligned by the mean electrostatic potential, HSE06's valence-band top lies 0.64 eV below r²SCAN's, and its conduction-band bottom 0.37 eV above r²SCAN's, whose gap is 2.41 eV with the supercell's settings. Unless it is said below, a deep level stays put while those edges move, so its depth changes by that edge's shift.", "The defect's levels aren't settled, since at a charge of −4 the whole cell rearranged. Started from the same rearrangement, the perfect supercell gains nothing that matters in PBEsol, so the rearrangement is the defect's own, and reaches too far for this cell.", "The study goes on without counting those runs of the defect, so none of the numbers below is settled. That leaves no calculated state at a charge of −4, though one there may be stable. It may lie far lower, so any formation energy below may be far too high, and any charge beyond those that were calculated is a guess. As the Fermi level rises through the gap, the defect's charge goes from 0 to −2. (0/−2) lies 1.92 eV above the valence-band top and 1.50 eV below the conduction-band bottom. It takes more than one electron at once (negative U), and there the charge −1 lies 0.31 eV higher.", "At a charge of 0, it has 1 N at 2.34 Å, 1 C at 2.45 Å and 3 S at 2.54 to 2.97 Å, where Cu had 1 N at 1.88 Å and 3 S at 2.31 Å, and lies 1.2 Å off the site, and one C atom has moved 1.5 Å off its site. At a charge of −2, it has 1 N at 2.44 Å, 2 C at 2.48 Å and 3 S at 2.56 to 2.79 Å, where Cu had 1 N at 1.88 Å and 3 S at 2.31 Å, and lies 0.8 Å off the site, and 2 C atoms have moved 1.3 to 1.4 Å off their sites.", "Formation energy, not settled: 2.32 eV with the Fermi level in mid-gap (2.32 eV at the valence-band top and −0.69 eV at the conduction-band bottom), with chemical potentials, counted from the elements at 0 K, of −5.47 eV for Tb and −0.16 eV for Cu, in equilibrium with solid CuS from our own calculations and solid TbCuS₂ from the Materials Project. By these energies the crystal can't form from N₂ at 1000 K and 1 bar (−1.03 eV for N), so, of the growths that its competing phases allow, the one that needs the least of that gas is taken, whether or not it is the best. Where the energy is below zero, the defect would form until it had moved the Fermi level. These energies put the crystal 282 meV per atom above its competing phases of other formulas, so it is taken as level with them, which narrows the chemical potentials' range or fixes them.", "At a charge of −1 the defect can capture an electron from the conduction-band bottom, which frees 1.81 eV. Its luminescence isn't settled, since its levels aren't, so these numbers are only for information. The atoms then move, by 5.7 amu^½ Å in mass-weighted distance, and give 0.18 eV to phonons, so the emission peaks at 1.63 eV. Of that relaxation, 0.11 eV is the correction for the cell's size, mostly for the ions' polarisation beyond it. The motion and its forces are only those within the cell. They relax too little within the cell for the phonons' energy to be told from noise, but by a classical estimate the band is 0.23 eV wide at half its height at 300 K. As it came, that energy is 51 meV, for a Huang–Rhys factor of 3.5, which is only for information. The two states' parabolas cross 3.7 eV up, which is the classical barrier to capture without light. Any error in HSE06's gap passes into these energies. This capture is at the level (−1/−2), 1.61 eV above the valence-band top and 1.81 eV below the conduction-band bottom. That isn't among the levels above, since the state at a charge of −1 misses being stable by 0.31 eV where it comes nearest. In that state, with one unpaired electron and 61% of the atoms' spin on one S and two Cu, it has 1 N at 2.43 Å, 2 C at 2.48 Å and 3 S at 2.52 to 2.79 Å, where Cu had 1 N at 1.88 Å and 3 S at 2.31 Å, and lies 0.8 Å off the site, and 2 C atoms have moved 1.0 to 1.3 Å off their sites.", "At a charge of −4 at least one starting structure didn't settle, or rearranged the whole cell, and is left out. The 4f electrons of Tb are held in the core, so any band edge, level or trapping that they would bring is left out. Not every starting structure settled in the search for a distortion that traps an electron at a charge of +2, so a lower state at a charge of +1 may have been missed.", "These further numbers aren't settled. A state at a charge of −4 isn't counted, since the whole cell rearranged. If it is counted, then by r²SCAN's own states, at +2, 0, −1, −2, −3 and −4, (−2/−4) lies 0.82 eV below the conduction-band bottom. At a charge of +1 the search for a trapped electron found one that is bound by 3.25 eV, but without the electron that structure relaxes in PBEsol to 0.49 eV below the counted one at +2."]}, "run_times": {"this_property": ["Our DFT code, r²SCAN single point (4 atoms, 196 k-points): 5 s on 4 vCPUs (Intel Xeon Platinum 8259CL).", "Our DFT code, HSE06 single point with band energies (4 atoms, 196 k-points, bands at 1 k-point): 9 s on 16 vCPUs (AMD EPYC).", "Our DFT code, r²SCAN single point with band energies (4 atoms, 320 k-points, bands at 4 k-points): 3 s on 4 vCPUs (Intel Xeon 6975P-C).", "Our DFT code, r²SCAN DFPT Γ-point phonons, permittivity and Born charges with their ground state (4 atoms, 196 k-points, further k-points of its own for the field's response): 38 s on 4 vCPUs (Intel Xeon Platinum 8259CL).", "pydefect, finite-size charge corrections, 39 runs: 2 to 5 s each on 4 vCPUs, summing to 90 s.", "Its runs, timed or not, include those on the perfect crystal, and any on an element, but not those behind its hull of competing phases."]}}